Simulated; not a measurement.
{"material": "amorphous Ti₀.₆Hf₀.₄O₂ on monolayer WSe₂", "family": "amorphous insulators on monolayer channels", "design": {"channel": "WSe2", "host": "Ti", "guest": "Hf", "share": 0.4, "nitrogen": 0}, "what": "one periodic stack of amorphous Ti₀.₆Hf₀.₄O₂ and monolayer WSe₂, with two interfaces", "formula": "Hf16Ti24W12H8O84Se24", "method": "A stack is periodic, with one perfect trigonal prismatic sheet of 12 formula units between the two faces of a film of the insulator. The film was melted and quenched alone by the learned potential PET-MAD, with every mass set to 25 u, and four hydrogens on each face, which extra anions balance (two H₂O in an oxide). Restraints kept it within 21 Å, the anions apart, and each hydrogen on an anion near its face. That potential, with D3's dispersion, laid the sheet on the film and set the stack's height. Then r²SCAN+rVV10 relaxed its atoms for up to about eight steps at Γ, and r²SCAN at one other k-point lined up the sheet and the film's middle by the potentials at their atoms. The insulator's edges are medians over 6 cells of the glass alone, which PET-MAD quenched and r²SCAN relaxed. They are from PBE0 with 1/ε∞ of exact exchange, in one snapshot of PET-MAD's zero-point and 300 K vibrations. The sheet is cut from the 2H crystal, as r²SCAN+rVV10 relaxes that. Its edges are the free sheet's in HSE06, each moved as spin–orbit coupling moves r²SCAN's. The code is our DFT code, but for the crystal, the spin–orbit shifts and the glass's ε∞, which are VASP's.", "check_against_measurements": {"summary": "This method failed its check, against 20 barriers for holes by photoemission on MoS₂ and WS₂ of one or more layers. A change of insulator was 1.31 eV off (root mean square), where 0.5 was allowed and predicting no change gives 1.28. The values were 1.0 eV off, and the worst, one each of TiO₂ and ZnO, 2.5 eV. Three changes of channel on silica were 0.95 eV off, against 0.57. Six conduction edges by internal photoemission were from 0.4 eV too low to 1.4 eV too high. These figures are from before hydrogen was tethered to the anions in the melt. The channel's gap, which the barrier for electrons subtracts, is unchecked, as are the density, the permittivity and the bonds.", "properties": {}}, "caveats": ["The barriers rest on the dipoles of the film's faces, which the potential and the assumed amount of hydrogen set, and the standard errors leave that out. The potential feels no long-range field, and nothing keeps a film unpolarised. So a stack's barriers are for the film's middle, between faces whose own can differ by 2 eV. An insulator that is grown on a sheet may meet it quite differently, and its screening of the sheet's gap isn't included.", "A stack has a gap if r²SCAN gives it over 0.3 eV at its one k-point. The others are averaged in, and the mean is unsound if they are the majority.", "By our own rule, a cell is partly crystallised if its cations' strongest Bragg peak is over half a perfect crystal's. Glassy ones have 0.15 to 0.4 of it, and some lie between.", "The hybrid's gaps of these glasses can miss those of real films by about 2 eV either way. Silica's is 9.9 eV against a measured 8.9 (Afanas'ev and Stesmans, 2000).", "The quick quench leaves defects in some films, such as molecules of water, or silicon with under four anions."], "this_stack": {"electron_barrier_ev": 0.057, "hole_barrier_ev": 3.096, "r2scan_gap_at_one_k_point_ev": 1.386}, "mean_of_all_stacks": {"electron_barrier_ev": -0.011, "hole_barrier_ev": 3.162, "percent_with_a_gap": 100.0}, "partly_crystallised": false, "strongest_bragg_peak_of_the_cations": 0.264, "closest_pair_across_without_hydrogen": {"atoms": "Se–O", "angstrom": 3.1}, "hydrogens_on_no_anion": 0, "oxygens_with_two_or_more_hydrogens": 0, "quench_ps": 14.7, "structure_from_learned_potential": {"lattice_angstrom": [[11.424, 0.0, 0.0], [-5.712, 9.894, 0.0], [0.0, 0.0, 25.047]], "sites_fractional": [["W", 0.1454, 0.6629, 0.0699], ["Se", 0.8109, 0.33, 0.004], ["Se", 0.8107, 0.3283, 0.1363], ["W", 0.3115, 0.9958, 0.0694], ["Se", 0.9772, 0.661, 0.0045], ["Se", 0.9786, 0.6631, 0.1365], ["W", 0.144, 0.1618, 0.0694], ["Se", 0.8121, 0.8291, 0.0032], ["Se", 0.8121, 0.8302, 0.1362], ["W", 0.3115, 0.497, 0.0694], ["Se", 0.9778, 0.1627, 0.003], ["Se", 0.9777, 0.1622, 0.1358], ["W", 0.4783, 0.8297, 0.0694], ["Se", 0.1442, 0.496, 0.0032], ["Se", 0.1447, 0.4959, 0.136], ["W", 0.4771, 0.3283, 0.07], ["Se", 0.1445, 0.9954, 0.0031], ["Se", 0.1454, 0.9965, 0.136], ["W", 0.6448, 0.6644, 0.07], ["Se", 0.3116, 0.3292, 0.0032], ["Se", 0.3098, 0.3293, 0.1353], ["W", 0.8113, 0.9958, 0.0694], ["Se", 0.4786, 0.6632, 0.003], ["Se", 0.4776, 0.6631, 0.136], ["W", 0.6443, 0.1618, 0.0695], ["Se", 0.311, 0.8288, 0.0029], ["Se", 0.3121, 0.8298, 0.136], ["W", 0.8112, 0.4958, 0.0706], ["Se", 0.4783, 0.1628, 0.0031], ["Se", 0.478, 0.1617, 0.1356], ["W", 0.9785, 0.8296, 0.0699], ["Se", 0.6436, 0.4964, 0.005], ["Se", 0.6443, 0.4967, 0.1361], ["W", 0.9778, 0.329, 0.0697], ["Se", 0.6453, 0.9963, 0.0027], ["Se", 0.6449, 0.9958, 0.136], ["Hf", 0.3945, 0.9498, 0.5639], ["O", 0.7816, 0.3262, 0.7786], ["O", 0.3871, 0.9142, 0.8326], ["O", 0.9906, 0.5299, 0.7232], ["O", 0.7206, 0.7791, 0.7587], ["Hf", 0.161, 0.0155, 0.528], ["O", 0.9548, 0.5476, 0.8354], ["O", 0.8247, 0.0675, 0.4198], ["O", 0.6756, 0.0353, 0.6741], ["O", 0.0331, 0.8064, 0.8947], ["Ti", 0.8394, 0.0418, 0.4941], ["Hf", 0.8636, 0.8101, 0.552], ["O", 0.025, 0.0381, 0.7702], ["Hf", 0.2836, 0.6438, 0.4631], ["O", 0.7399, 0.685, 0.8662], ["Ti", 0.3167, 0.1776, 0.7402], ["O", 0.0245, 0.9864, 0.5902], ["O", 0.6548, 0.7036, 0.5502], ["Ti", 0.2107, 0.1713, 0.3879], ["Ti", 0.4083, 0.5181, 0.3933], ["O", 0.857, 0.1495, 0.7645], ["O", 0.4688, 0.6818, 0.8111], ["Ti", 0.5565, 0.5366, 0.667], ["O", 0.0955, 0.3726, 0.7936], ["O", 0.4217, 0.4714, 0.3297], ["Hf", 0.5143, 0.3507, 0.3133], ["O", 0.577, 0.2334, 0.4381], ["O", 0.5966, 0.2157, 0.8688], ["O", 0.7895, 0.6366, 0.5016], ["O", 0.6528, 0.8897, 0.4787], ["O", 0.2289, 0.4884, 0.4058], ["Ti", 0.1959, 0.3801, 0.6422], ["O", 0.9305, 0.2303, 0.5002], ["O", 0.3452, 0.1638, 0.8131], ["O", 0.9563, 0.9833, 0.4913], ["O", 0.8465, 0.9457, 0.6832], ["O", 0.2436, 0.2892, 0.7529], ["O", 0.4947, 0.33, 0.2369], ["Hf", 0.5518, 0.8053, 0.55], ["Ti", 0.5902, 0.5829, 0.4913], ["O", 0.0372, 0.8145, 0.5121], ["O", 0.4172, 0.7738, 0.7122], ["Ti", 0.4218, 0.8064, 0.7882], ["O", 0.8667, 0.2869, 0.8783], ["O", 0.136, 0.6843, 0.446], ["Ti", 0.2759, 0.6756, 0.6596], ["Hf", 0.4282, 0.238, 0.4762], ["Ti", 0.9114, 0.8712, 0.7438], ["O", 0.5964, 0.4344, 0.6151], ["O", 0.8654, 0.3246, 0.3995], ["Hf", 0.4153, 0.2545, 0.6197], ["Ti", 0.7714, 0.6798, 0.3634], ["Ti", 0.0479, 0.5121, 0.786], ["O", 0.2482, 0.5135, 0.6995], ["O", 0.1642, 0.5117, 0.6102], ["O", 0.2229, 0.9368, 0.5934], ["O", 0.7066, 0.2655, 0.6832], ["O", 0.0465, 0.2331, 0.6839], ["Hf", 0.7586, 0.4857, 0.5595], ["O", 0.8731, 0.0956, 0.3019], ["Ti", 0.9042, 0.0346, 0.3633], ["Ti", 0.0335, 0.2027, 0.756], ["O", 0.4144, 0.4508, 0.8362], ["Hf", 0.6082, 0.6061, 0.8076], ["O", 0.5957, 0.0173, 0.3818], ["Ti", 0.6654, 0.3737, 0.7356], ["Ti", 0.615, 0.8801, 0.405], ["O", 0.3333, 0.1942, 0.3402], ["O", 0.2316, 0.6344, 0.7901], ["O", 0.915, 0.4987, 0.5091], ["O", 0.4405, 0.6094, 0.5004], ["Ti", 0.6769, 0.2102, 0.3882], ["O", 0.3946, 0.7733, 0.6072], ["O", 0.9993, 0.829, 0.6882], ["O", 0.8531, 0.6731, 0.6039], ["Hf", 0.9406, 0.6219, 0.6675], ["O", 0.3593, 0.0396, 0.5049], ["O", 0.0954, 0.2693, 0.587], ["Ti", 0.6995, 0.1374, 0.7378], ["Hf", 0.9337, 0.0888, 0.6235], ["O", 0.2208, 0.1022, 0.4515], ["O", 0.7857, 0.4976, 0.9002], ["O", 0.5634, 0.4174, 0.5112], ["O", 0.0526, 0.001, 0.3598], ["O", 0.8887, 0.6625, 0.4062], ["Hf", 0.3071, 0.4934, 0.7746], ["Hf", 0.0287, 0.341, 0.4321], ["O", 0.7401, 0.5379, 0.6995], ["O", 0.3689, 0.3476, 0.4262], ["O", 0.6831, 0.5339, 0.3252], ["O", 0.2667, 0.988, 0.7285], ["O", 0.3179, 0.2127, 0.55], ["O", 0.4487, 0.7218, 0.4037], ["O", 0.9128, 0.487, 0.6106], ["O", 0.9298, 0.7542, 0.7891], ["Ti", 0.9742, 0.6587, 0.4678], ["Ti", 0.6738, 0.1691, 0.614], ["Ti", 0.8959, 0.6772, 0.8552], ["O", 0.5933, 0.0039, 0.5688], ["Hf", 0.6384, 0.855, 0.7039], ["Hf", 0.994, 0.3924, 0.5612], ["O", 0.6241, 0.263, 0.3311], ["O", 0.5448, 0.1445, 0.7625], ["O", 0.6011, 0.9454, 0.7702], ["O", 0.7485, 0.8525, 0.367], ["Ti", 0.7659, 0.3559, 0.8515], ["O", 0.2408, 0.134, 0.6639], ["O", 0.3918, 0.8103, 0.5092], ["O", 0.3744, 0.4175, 0.6372], ["O", 0.4921, 0.5366, 0.7347], ["O", 0.476, 0.1154, 0.618], ["O", 0.4814, 0.3007, 0.7073], ["O", 0.0716, 0.2167, 0.3887], ["O", 0.5905, 0.7028, 0.6493], ["O", 0.1301, 0.4701, 0.4978], ["O", 0.8573, 0.2122, 0.6034], ["O", 0.1612, 0.7433, 0.6628], ["O", 0.7891, 0.9525, 0.5668], ["Ti", 0.4588, 0.0988, 0.8253], ["O", 0.9004, 0.7867, 0.3094], ["O", 0.694, 0.2861, 0.5622], ["Ti", 0.1779, 0.9396, 0.6672], ["O", 0.6032, 0.6057, 0.4179], ["O", 0.6523, 0.4523, 0.7993], ["H", 0.0245, 0.9182, 0.3372], ["H", 0.7963, 0.049, 0.2793], ["H", 0.92, 0.7337, 0.285], ["H", 0.423, 0.3274, 0.2159], ["H", 0.1214, 0.8551, 0.8785], ["H", 0.8693, 0.2172, 0.8575], ["H", 0.705, 0.4904, 0.9156], ["H", 0.3992, 0.3592, 0.8362]]}, "structure_after_r2scan": {"lattice_angstrom": [[11.424, 0.0, 0.0], [-5.712, 9.894, 0.0], [0.0, 0.0, 25.047]], "sites_fractional": [["W", 0.0984, 0.6599, 0.0678], ["Se", 0.7646, 0.3262, 0.0014], ["Se", 0.7638, 0.3258, 0.1348], ["W", 0.2639, 0.9926, 0.067], ["Se", 0.9309, 0.6596, 0.0022], ["Se", 0.9314, 0.6601, 0.1346], ["W", 0.0981, 0.1601, 0.0678], ["Se", 0.7658, 0.8276, 0.0003], ["Se", 0.764, 0.8267, 0.1342], ["W", 0.2648, 0.4935, 0.0673], ["Se", 0.9317, 0.1606, 0.001], ["Se", 0.9308, 0.1596, 0.1343], ["W", 0.431, 0.8266, 0.067], ["Se", 0.0973, 0.493, 0.0008], ["Se", 0.0983, 0.4933, 0.1343], ["W", 0.431, 0.3261, 0.0673], ["Se", 0.0973, 0.9938, 0.0009], ["Se", 0.0985, 0.9934, 0.1344], ["W", 0.5983, 0.6614, 0.0668], ["Se", 0.2642, 0.3263, 0.0008], ["Se", 0.2652, 0.3271, 0.1342], ["W", 0.7646, 0.9931, 0.0673], ["Se", 0.4307, 0.6599, 0.0002], ["Se", 0.4317, 0.6606, 0.1337], ["W", 0.5979, 0.1596, 0.0674], ["Se", 0.2637, 0.8258, 0.0003], ["Se", 0.2651, 0.827, 0.134], ["W", 0.7645, 0.4926, 0.068], ["Se", 0.4312, 0.1595, 0.0004], ["Se", 0.4304, 0.1582, 0.1334], ["W", 0.9313, 0.8272, 0.0678], ["Se", 0.5979, 0.4932, 0.001], ["Se", 0.5981, 0.4953, 0.1333], ["W", 0.931, 0.3267, 0.0679], ["Se", 0.5982, 0.9935, 0.0004], ["Se", 0.5976, 0.9928, 0.1339], ["Hf", 0.4147, 0.9521, 0.5622], ["O", 0.7874, 0.3271, 0.7777], ["O", 0.3994, 0.9167, 0.8319], ["O", 0.0088, 0.5316, 0.7252], ["O", 0.7318, 0.7794, 0.7563], ["Hf", 0.1781, 0.0166, 0.5284], ["O", 0.9602, 0.5502, 0.8354], ["O", 0.8407, 0.065, 0.4229], ["O", 0.6815, 0.0363, 0.675], ["O", 0.042, 0.8126, 0.8952], ["Ti", 0.8538, 0.0395, 0.4973], ["Hf", 0.8808, 0.808, 0.5527], ["O", 0.0425, 0.0423, 0.7685], ["Hf", 0.2974, 0.6379, 0.4668], ["O", 0.7476, 0.6895, 0.865], ["Ti", 0.3241, 0.1753, 0.7392], ["O", 0.0451, 0.9777, 0.5948], ["O", 0.6723, 0.7009, 0.551], ["Ti", 0.2209, 0.1652, 0.3879], ["Ti", 0.4223, 0.5156, 0.3949], ["O", 0.8701, 0.1533, 0.7624], ["O", 0.4827, 0.6832, 0.8066], ["Ti", 0.5638, 0.546, 0.6614], ["O", 0.1107, 0.3767, 0.7927], ["O", 0.4379, 0.4711, 0.3313], ["Hf", 0.5284, 0.3483, 0.3149], ["O", 0.5953, 0.2328, 0.4399], ["O", 0.6112, 0.2173, 0.8687], ["O", 0.8055, 0.636, 0.5024], ["O", 0.6701, 0.8855, 0.4829], ["O", 0.2425, 0.4836, 0.409], ["Ti", 0.2056, 0.3806, 0.64], ["O", 0.9375, 0.227, 0.5022], ["O", 0.3542, 0.162, 0.812], ["O", 0.979, 0.9892, 0.4953], ["O", 0.8574, 0.9499, 0.6843], ["O", 0.2569, 0.2928, 0.7514], ["O", 0.51, 0.3325, 0.239], ["Hf", 0.5649, 0.798, 0.5561], ["Ti", 0.6047, 0.5796, 0.4928], ["O", 0.0553, 0.8143, 0.5135], ["O", 0.4256, 0.7811, 0.7118], ["Ti", 0.4318, 0.8083, 0.7876], ["O", 0.8865, 0.3054, 0.8775], ["O", 0.1538, 0.6824, 0.4476], ["Ti", 0.2822, 0.6763, 0.6603], ["Hf", 0.444, 0.2372, 0.4761], ["Ti", 0.9232, 0.8738, 0.744], ["O", 0.6121, 0.4368, 0.6162], ["O", 0.8795, 0.3219, 0.401], ["Hf", 0.4284, 0.2577, 0.6197], ["Ti", 0.7851, 0.6788, 0.3653], ["Ti", 0.0607, 0.5148, 0.7889], ["O", 0.2669, 0.5188, 0.6979], ["O", 0.1645, 0.5048, 0.611], ["O", 0.2468, 0.9412, 0.5937], ["O", 0.7159, 0.2648, 0.6828], ["O", 0.0614, 0.2387, 0.684], ["Hf", 0.7737, 0.4866, 0.5609], ["O", 0.8787, 0.0951, 0.3061], ["Ti", 0.9149, 0.0311, 0.365], ["Ti", 0.047, 0.2065, 0.7562], ["O", 0.4277, 0.4538, 0.8328], ["Hf", 0.6223, 0.6095, 0.8058], ["O", 0.6093, 0.0133, 0.387], ["Ti", 0.6729, 0.3743, 0.7356], ["Ti", 0.6276, 0.8758, 0.4098], ["O", 0.3465, 0.1935, 0.341], ["O", 0.2444, 0.6368, 0.7907], ["O", 0.9325, 0.5043, 0.5102], ["O", 0.454, 0.603, 0.505], ["Ti", 0.6913, 0.2068, 0.3893], ["O", 0.3968, 0.7707, 0.607], ["O", 0.0053, 0.8277, 0.689], ["O", 0.8658, 0.6729, 0.6055], ["Hf", 0.953, 0.6227, 0.6702], ["O", 0.373, 0.0372, 0.5032], ["O", 0.1154, 0.2609, 0.5869], ["Ti", 0.7104, 0.1406, 0.739], ["Hf", 0.9562, 0.0882, 0.6248], ["O", 0.2355, 0.1026, 0.4519], ["O", 0.7872, 0.5018, 0.8996], ["O", 0.5817, 0.4136, 0.513], ["O", 0.0638, 0.9965, 0.3606], ["O", 0.909, 0.671, 0.4073], ["Hf", 0.3192, 0.4957, 0.773], ["Hf", 0.0409, 0.3378, 0.4344], ["O", 0.7564, 0.5379, 0.7014], ["O", 0.3889, 0.3486, 0.4272], ["O", 0.699, 0.5288, 0.3297], ["O", 0.2725, 0.9888, 0.724], ["O", 0.3337, 0.2128, 0.5492], ["O", 0.4612, 0.7168, 0.4074], ["O", 0.9257, 0.4907, 0.6134], ["O", 0.9365, 0.7552, 0.7902], ["Ti", 0.9935, 0.6618, 0.4683], ["Ti", 0.6927, 0.1682, 0.616], ["Ti", 0.9049, 0.6813, 0.8569], ["O", 0.6104, 0.9989, 0.5719], ["Hf", 0.6483, 0.8584, 0.7041], ["Hf", 0.9905, 0.3874, 0.5616], ["O", 0.6346, 0.2555, 0.3324], ["O", 0.5521, 0.1419, 0.763], ["O", 0.6138, 0.9468, 0.7703], ["O", 0.7611, 0.8503, 0.3714], ["Ti", 0.7746, 0.3627, 0.8514], ["O", 0.2509, 0.1401, 0.6617], ["O", 0.4116, 0.8091, 0.5103], ["O", 0.3898, 0.4249, 0.6334], ["O", 0.5096, 0.542, 0.7293], ["O", 0.5032, 0.1324, 0.6099], ["O", 0.488, 0.2943, 0.7063], ["O", 0.0843, 0.213, 0.391], ["O", 0.5916, 0.7157, 0.6431], ["O", 0.1388, 0.4649, 0.5005], ["O", 0.8762, 0.2081, 0.6077], ["O", 0.1676, 0.7441, 0.6622], ["O", 0.8101, 0.9515, 0.5695], ["Ti", 0.4697, 0.1005, 0.8264], ["O", 0.9061, 0.7878, 0.3094], ["O", 0.7424, 0.295, 0.5619], ["Ti", 0.1806, 0.9431, 0.6628], ["O", 0.6192, 0.6066, 0.4199], ["O", 0.659, 0.4508, 0.7995], ["H", 0.0343, 0.915, 0.3368], ["H", 0.8277, 0.0522, 0.2744], ["H", 0.9152, 0.7389, 0.2799], ["H", 0.4365, 0.3231, 0.2173], ["H", 0.1202, 0.8854, 0.8781], ["H", 0.8576, 0.2105, 0.8794], ["H", 0.7054, 0.4952, 0.9141], ["H", 0.4126, 0.3622, 0.8342]]}, "definitions": "The barrier for holes is the channel's valence edge less the insulator's, and that for electrons is the insulator's conduction edge less the channel's. By our own rule, the glass's valence edge passes over one filled level for every 20 anions, which in oxides usually puts it 0.2 to 0.7 eV under the highest, and with nitrogen can put it further. Its conduction edge passes over up to as many empty levels that are spread over fewer than ten atoms.", "run_times": ["r²SCAN and HSE06 on the channel in our DFT code, 2 runs (3 to 12 atoms): 24 to 45 s each on 16 vCPUs (AMD EPYC, Intel Xeon).", "melt, quench and vibrations of the glass with PET-MAD, 6 runs (105 atoms): 894 to 1,101 s each on 4 vCPUs (Intel Xeon).", "r²SCAN relaxation of the glass in our DFT code, 6 runs (105 atoms): 194 to 494 s each on 16 vCPUs (AMD EPYC).", "levels of the glass in our DFT code, once with HSE06 and twice with dielectric-dependent PBE0, 6 runs (105 atoms): 345 to 821 s each on 16 vCPUs (AMD EPYC, Intel Xeon).", "melt and quench of the film with PET-MAD, 16 runs (132 atoms): 2,167 to 2,782 s each on 4 vCPUs (AMD EPYC).", "relaxation of the sheet on the film with PET-MAD and D3, 16 runs (168 atoms): 325 to 737 s each on 4 vCPUs (AMD EPYC, Intel Xeon).", "r²SCAN+rVV10 relaxation of the stack in our DFT code, 16 runs (168 atoms): 107 to 567 s each on 16 vCPUs (AMD EPYC, Intel Xeon)."]}